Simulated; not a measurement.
{"formula": "SrAg4Al4", "space_group": "I4/m", "property": "electric field gradients and quadrupole couplings", "method": {"name": "r²SCAN", "program": "dft", "known_error": "In our tests on 74 crystals, 83 quadrupole couplings of various elements lay typically 10% from the measured ones, and within 25% four times in five, though small ones can be far off."}, "notes": ["The gradients are for atoms at rest. Vzz is the tensor's principal value of largest size. A coupling is the size of eQVzz/h, for the isotope's tabulated quadrupole moment Q (Stone, IAEA, INDC(NDS)-0833, 2021)."], "caution": "Some of these results are doubtful; see the notes after them.", "structure": {"cell": {"a": 8.893, "c": 4.774}, "sites": [["Sr", "2a", 0, 0, 0], ["Ag", "8h", 0.2032, 0.3255, 0], ["Al", "8h", 0.1049, 0.6068, 0]], "relaxed_in": "r²SCAN", "starting_structure": "a calculated one from the Alexandria database"}, "values": {"sites": {"Sr": {"Vzz_1e21_V_per_m2": 5.42, "asymmetry": 0.0, "isotope": "87Sr", "quadrupole_coupling_size_MHz": 40.0, "highest_NQR_line_MHz": 6.66}, "Ag": {"Vzz_1e21_V_per_m2": 12.1, "asymmetry": 0.16}, "Al": {"Vzz_1e21_V_per_m2": -1.77, "asymmetry": 0.1, "Vzz_axis": "at right angles to c (towards a neighbouring Al)", "isotope": "27Al", "quadrupole_coupling_size_MHz": 6.28, "highest_NQR_line_MHz": 1.88}}}, "ground_state": {"method": "r²SCAN", "program": "dft", "energy_above_hull_meV_per_atom": 34, "magnetic_order": "none"}, "notes_on_the_results": {"notes": ["Among the atoms of Al, Vzz lies along 2 different directions.", "By Löwdin's projections, Al's p orbital along the axis of Vzz holds 0.90 electrons, and the two across it 0.83 each on average. These counts move charge from anions to cations, so they compare only between sites with like neighbours, and to about 0.03 electron. In our tests an imbalance of under 0.2 electron followed the gradient poorly.", "At Sr and Ag, a coarser mesh of k-points may change the gradient by up to a quarter, or by 0.04 × 10²¹ V/m² where it is small."]}, "run_times": {"this_property": ["r²SCAN single point with electric field gradients, 2 runs (9 atoms): 9 s (1,029 k-points) and 14 s (2,187 k-points) on 16 vCPUs (AMD EPYC).", "r²SCAN single point (9 atoms, 648 k-points): 22 s on 4 vCPUs (AMD EPYC).", "Together these used 7.6 vCPU-minutes."]}}